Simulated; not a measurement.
{"formula": "CaAg2Ge2", "space_group": "I4/mmm", "property": "Seebeck coefficient against doping and temperature", "of": {"carriers": "holes"}, "method": {"name": "Boltzmann equation at a constant relaxation time, on HSE06's bands with spin–orbit coupling, as our own script fitted them to its levels and r²SCAN's", "program": "The DFT code and BoltzTraP2 26.3.1", "known_error": "In our tests on five undoped semimetals at 300 K, it had the wrong sign in two, and missed the measured coefficients by 8 to 79 μV/K, while it gave another, Fe₂VAl, a false gap of about 1 eV. In later tests with the DFT code on ScAs and WSi₂, whose bands overlap by over 1 eV, it had the right signs, and missed their small coefficients by up to 7 μV/K. Our only test on a doped crystal whose bands overlap by over 0.1 eV in r²SCAN was Cu₃SbSe₄, which is really a semiconductor, and there it missed measured coefficients by up to 370 μV/K."}, "notes": ["Each mass is that of one parabolic band with as many holes and the same conductivity or Seebeck coefficient. Those are of the holes alone, and count the undoped crystal's own among them.", "The values without an axis are for grains of all orientations side by side.", "While one sign of carrier conducts, the coefficient depends on how the relaxation time changes with energy, and not on its length. The second set of values has scattering in proportion to the density of states, which in doped crystals missed measurements by more, nearly always falling short, and sometimes had the wrong sign. Among undoped semimetals it had the measured sign in CoSi, NbP, NbAs, TaAs and ScAs, but on r²SCAN's bands not in Fe₂VAl.", "Doping only moves the Fermi level in the static crystal's bands, which is crude at 10²¹ per cm³. Phonon drag and polarons are left out, and whether the crystal can be so doped or so heated isn't calculated."], "caution": "Some of these results are doubtful; see the notes after them.", "values": {"seebeck_coefficient_microvolt_per_K": null}, "structure": {"cell": {"a": 4.323, "c": 10.895}, "sites": [["Ca", "2a", 0, 0, 0], ["Ag", "4d", 0, 0.5, 0.25], ["Ge", "4e", 0, 0, 0.3901]], "relaxed_in": "r²SCAN", "starting_structure": "a measured one from the Crystallography Open Database"}, "ground_state": {"method": "r²SCAN", "program": "dft", "energy_above_hull_meV_per_atom": 14, "magnetic_order": "none"}, "notes_on_the_results": {"notes": ["The fit to HSE06's levels misses by more than our check allows. So the figures are only a guide, and aren't counted as this crystal's values.", "The bands are r²SCAN's, corrected by a fit to HSE06's own levels at 69 k-points. Near the edges the fit misses a point that is left out of it by about 37 meV, on average.", "The bands have an overlap of 3.61 eV, against an overlap of 3.16 eV in r²SCAN with spin–orbit coupling. A narrow gap or an overlap can change much with the method, and these results with it.", "Within 0.3 eV of their top, the valence bands have maxima at a point near k = (0.09, 0.08, 0.82) (8 valleys). Here k is in the reciprocal axes of the conventional cell. Valleys with a barrier of under 15 meV between them count as one.", "BoltzTraP2 interpolated the bands from 789 k-points that symmetry leaves distinct, and misses further points in and around the overlap by about 10 meV.", "If the real crystal has a gap, even HSE06 may leave it too narrow or closed, since the structure was relaxed without one, which can move the bonds that set it.", "The undoped crystal's own electrons and holes change the coefficient by 10 μV/K or more up to 10²⁰ per cm³ at 300 K, up to 10²¹ at 600 K and up to 10²¹ at 900 K, and the second set's often at heavier doping and lower temperature too. Those values hang on the overlap, and on giving electrons and holes the same relaxation time.", "The undoped values hang on the overlap, and the coefficient above all on the assumption that electrons and holes have the same relaxation time. At 300, 600 and 900 K the two sets disagree even in its sign, so the bands alone don't settle it.", "The highest power factor is sought among the dopings of 10¹⁷ to 10²¹ per cm³ that give the coefficient the carriers' own sign, and leave the Fermi level within 0.5 eV of the overlap. At 300 and 600 K it is still rising at one of those limits. At 300, 600 and 900 K its coefficient is under 100 μV/K in size, so the carriers' own conduction of heat would leave a poor thermoelectric."]}, "run_times": {"this_property": ["r²SCAN+SOC single point with band energies, 10 runs (5 atoms, 512 k-points): from 11 s (bands at 48 k-points) to 25 s (bands at 130 k-points) on 16 vCPUs (AMD EPYC), summing to 2.5 min.", "Gaussian-process model of a hybrid's correction to the bands, 5 runs: 2 s each on 4 vCPUs (AMD EPYC), summing to 10 s.", "HSE06+SOC single point with band energies, 4 runs (5 atoms, 75 k-points, light settings): from 3.1 min (bands at 13 k-points) to 5.0 min (bands at 18 k-points) on 16 vCPUs (AMD EPYC), summing to 16 min.", "BoltzTraP2, band interpolation and Boltzmann transport (5 atoms, 8 bands, 789 irreducible k-points): 38 s on 4 vCPUs (AMD EPYC).", "BoltzTraP2, band interpolation and search for valleys (5 atoms, 8 bands, 789 irreducible k-points): 34 s on 4 vCPUs (AMD EPYC).", "Together these used 5.0 vCPU-hours."]}}